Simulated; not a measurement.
{"formula": "K6Cu2O5", "space_group": "C2/m", "property": "refractive index and optical absorption", "method": {"name": "r²SCAN by independent particles, moved to HSE06's gap, without excitons, local fields, phonons or spin–orbit coupling", "program": "dft", "known_error": "We have no test on magnets, and in our tests on 54 other crystals with direct gaps over 1.2 eV, it missed the refractive index measured below the gap by 3% on average."}, "notes": ["The onsets share the error of HSE06's gap. In our tests on nine magnetic oxides of copper, HSE06's gap was always wider than the measured one, by 1.4 eV on average.", "The remaining notes are on the crystal's structure and ground state.", "r²SCAN binds monovalent Cu in oxides too weakly against divalent Cu and the metal, by about 0.1 eV for each Cu atom in our test against measurement. So it makes Cu₂O unstable against CuO and Cu, though the real one is stable.", "r²SCAN can choose the wrong magnetic order, or give one to a crystal that really has none."], "caution": "Some of these results are doubtful; see the notes after them.", "structure": {"cell": {"a": 6.753, "b": 11.245, "c": 6.586, "beta": 87.55}, "sites": [["K", "4g", 0, 0.2396, 0], ["K", "4h", 0, 0.2119, 0.5], ["K", "4i", 0.3465, 0, 0.6785], ["Cu", "4i", 0.2037, 0, 0.182], ["O", "2a", 0, 0, 0], ["O", "8j", 0.1792, 0.3673, 0.7111]], "relaxed_in": "r²SCAN", "starting_structure": "a calculated one, made by putting other elements into a structure from the Materials Project or the Crystallography Open Database and relaxing it with the learned potential PET-OMat"}, "values": {"refractive_index_at_long_wavelengths": 1.75, "electronic_permittivity": 3.06, "refractive_index_at_589_nm": 1.82, "refractive_index_at_589_nm_by_polarisation": {"at 43° from c": 1.65, "along b": 1.75, "at 40° from a": 2.04}, "birefringence_at_long_wavelengths": 0.276, "birefringence_at_589_nm": 0.392, "abbe_number": 10, "onset_of_direct_absorption_at_1_per_μm_eV": 2.82, "onset_above_band_gap_eV": 0.01, "onset_of_direct_absorption_at_10_per_μm_eV": 3.42, "direct_absorption_at_589_nm_per_μm": 0, "efficiency_of_an_ideal_solar_cell_0.5_μm_thick_by_direct_absorption_percent": 3.7}, "ground_state": {"method": "r²SCAN", "program": "dft", "energy_above_hull_meV_per_atom": 52, "magnetic_order": "antiferromagnetic"}, "notes_on_the_results": {"notes": ["Every transition is moved up by 1.97 eV, which makes the least direct gap 2.82 eV, as in HSE06. That is also its band gap, to within 0.02 eV.", "The transition across r²SCAN's least direct gap is weak: its Kane energy 2|p|²/m is 0.01 eV, as a mean over polarisations. Several states lie at each end, and the Kane energy is summed over those at one end. No transition at that point up to 3.0 eV higher has a mean Kane energy of 1 eV.", "Some polarisation reaches 1 per μm at 2.82 eV, but from 3.07 to 3.38 eV none does, and only at 3.56 eV do they all. The first polarisation lies at 38° from a and the last along b, 90° apart. In between, the strongest absorption falls back to 0.00 per μm, at 3.25 eV.", "Up to 10 eV, the mean ε₂, smoothed by 0.1 eV, has 6 peaks, of which the lowest in energy and the most prominent are 4.4 at 3.5 eV, 1.4 at 4.8 eV, 2.3 at 5.7 eV and 2.6 at 6.7 eV.", "Sunlight (AM1.5G) offers 3.0 mA/cm² above the band gap of 2.81 eV, of which a film 500 nm thick on a mirror, with no reflection at its front, absorbs 1.6. With only the radiative loss of a perfect absorber with that gap, a film's efficiency would be 3.7%. That is as uncertain as the absorption near the edge.", "The shift exceeds the gap that it corrects, so the strength of the absorption near the edge is uncertain. Where that absorption is strong, the index is uncertain too, even at long wavelengths. In a magnet one shift for all transitions is crude, and those within an ion's own shell, which colour many such crystals, are missing.", "A weaker band lies below the main absorption, and the onset at 1 per μm may be either's.", "The remaining notes are on the crystal's structure and ground state.", "Against the structure on which the magnetic orders were first compared, the lowest one's relaxation strains the crystal by up to 3.3% and shifts atoms by up to 0.14 Å.", "Without a U, the gap in r²SCAN of a compound with moments on an open d shell can be several times too narrow."]}, "run_times": {"this_property": ["HSE06 single point with band energies (26 atoms, 18 k-points, bands at 8 k-points, spin-polarised): 92 s on 16 vCPUs (Intel Xeon).", "r²SCAN single point with independent-particle optics (26 atoms, 96 k-points, 219 bands, k·p interpolation between the k-points, spin-polarised): 2.3 min on 16 vCPUs (Intel Xeon).", "r²SCAN single point with independent-particle optics (26 atoms, 96 k-points, 1 k-point for the optics, 36 empty bands, spin-polarised): 26 s on 16 vCPUs (AMD EPYC).", "Together these used 68 vCPU-minutes."]}}